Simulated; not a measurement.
{"formula": "PrB6", "space_group": "Pm-3m", "property": "relaxed structure and ground state", "method": {"name": "HSEsol", "program": "our DFT code", "in_general": "The crystal is relaxed with density functional theory in our DFT code, a plane-wave PAW code, using HSEsol, a hybrid of PBEsol with a quarter of exact exchange at short range, with spin. DFT starts from a learned potential's guess (PET-MAD or PET-OMat) where that lies near the starting structure, and from the starting structure too where the guess goes far. A few collinear magnetic orders are tried wherever a moment survives, and the relaxation keeps the starting symmetry unless such an order lowers it. All this is at 0 K, for perfectly ordered crystals, without zero-point energy, spin–orbit coupling, a Hubbard U or long-range dispersion forces. Here r²SCAN relaxes each crystal first and searches its magnetic orders. HSEsol then relaxes it again on a coarser k-mesh, and its energy is corrected to the usual mesh by the change that r²SCAN shows between the two. In HSE06, where we tested it, that leaves an error of about 2 meV per atom in an insulator, and up to 20 in a metal. Where both functionals give a crystal no moments and a gap of over 0.15 eV, and r²SCAN shows that the coarser mesh displaces its structure, that is corrected in the same way.", "caveats": ["Holding 4f in the core can leave false steps in formation energy against La and Lu, which keep it in the valence. We haven't measured them in HSEsol. A frozen 4f shell overstates the lanthanides' contraction. In our r²SCAN tests against measured cells, insulators' volumes were typically 2% too large with Pr or Nd and 1 to 2% too small with Dy to Tm, against 0.5% too large with Y, La or Lu.", "HSEsol keeps HSE06's screening length, which HSE06's authors chose partly by its agreement with 13 solids' measured band gaps.", "Our PAW files hold the 4f electrons of Pr in the core, as those of a trivalent ion, so its 4f moments and levels are left out unless a method treats that shell by name."]}, "notes": ["Pr is calculated as trivalent, with its 4f electrons held in the core, so their moment and levels are left out. Its PAW file is pslibrary's, regenerated by Quantum ESPRESSO 7.5's atomic code with an added f projector that was set by agreement with VASP.", "Holding 4f in the core can leave false steps in formation energy against La and Lu, which keep it in the valence. We haven't measured them in HSEsol. A frozen 4f shell overstates the lanthanides' contraction. In our r²SCAN tests against measured cells, insulators' volumes were typically 2% too large with Pr or Nd and 1 to 2% too small with Dy to Tm, against 0.5% too large with Y, La or Lu.", "HSEsol began from r²SCAN's result, and ran on a coarser k-mesh. Its energy is corrected to the usual mesh by the change that r²SCAN shows between the two, which in a metal leaves it uncertain by 5 to 20 meV per atom."], "structure": {"cell": {"a": 4.114}, "sites": [["Pr", "1a", 0, 0, 0], ["B", "6f", 0.2004, 0.5, 0.5]], "relaxed_in": "HSEsol", "starting_structure": "a measured one from the Crystallography Open Database", "before_relaxation": {"space_group": "Pm-3m", "cell": {"a": 4.121}, "sites": [["Pr", "1a", 0, 0, 0], ["B", "6f", 0.207, 0.5, 0.5]]}}, "values": {"volume_Å3_per_atom": 9.95, "density_g_per_cm3": 4.91, "formation_energy_eV_per_atom": -0.525, "band_gap_eV": 0.0, "magnetic_order_without_4f_moments": "none"}, "measured": ["Measured at an unlisted temperature: a = 4.121 Å (Wyckoff, The Structure of Crystals, supplement to the second edition, 1935; COD 5910067). Cells that old were often given in kX units, and so may be 0.2% too short. The relaxed volume is 0.5% smaller. In the measured cell, the relaxed fractional coordinates put every atom within 0.03 Å of its measured place."], "notes_on_the_results": {"notes": ["Relaxed PrB₆: space group Pm-3m, 7 atoms in the primitive cell, 9.95 Å³ per atom, 4.91 g/cm³", "Neighbours: Pr has 24 B at 3.02 Å. B has 5 B (1 at 1.65 and 4 at 1.74 Å) and 4 Pr at 3.02 Å.", "Formation energy: −0.525 eV per atom, from double hcp Pr (space group P6_3/mmc) and α-rhombohedral B (space group R-3m).", "Magnetism: no moments. Pr's 4f moment is left out, since its 4f electrons are held in the core.", "r²SCAN had relaxed the crystal to 10.14 Å³ per atom.", "Band gap (HSEsol): none, so it is a metal."]}, "run_times": {"this_calculation": ["Our DFT code, r²SCAN single point, 6 runs (7 atoms): from 3 s (256 k-points) to 6 s (500 k-points, spin-polarised, light settings) on 4 vCPUs (AMD EPYC), summing to 26 s.", "Our DFT code, r²SCAN relaxation (7 atoms, 9×9×9 k-mesh, 6 steps): 8 s on 4 vCPUs (AMD EPYC).", "Our DFT code, HSEsol relaxation (7 atoms, 256 k-points, 5 steps): 56 s on 16 vCPUs (AMD EPYC).", "Together these used 17 vCPU-minutes."]}}